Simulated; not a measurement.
{"formula": "CoSn2", "space_group": "Cmce", "property": "magnetic moments under pressure", "method": {"name": "r²SCAN, from cells of slightly less and more volume with the shape and atoms relaxed, at 0 K", "program": "dft", "known_error": "In our tests of r²SCAN on three strongly magnetic metals, the net moment's fall with pressure was within 12% of the measured one in two of them, but three times too small in YFe₂, and in 29 crystals whose d ln m/d ln V was 1 or more, another meta-GGA found no magnetic order in half, and typically differed by a factor of two in the rest."}, "notes": ["The values leave out spin–orbit coupling.", "The remaining notes are on the crystal's structure and ground state.", "r²SCAN puts the magnetic metals Cr, Fe and Co too low in energy beside many of their compounds, so one that has been made can seem unstable, most of all where that element is among its competing phases. r²SCAN puts grey tin, the reference for Sn, about 0.1 eV per atom too far below white tin, the metal (against the real difference in Mehl et al., arXiv:2010.07168). So a metal's formation energy can be about 0.1 eV too high for each Sn atom, as our fit to measured intermetallics also finds, with a wide scatter. That changes its energy above the hull only where elemental Sn is a competing phase."], "caution": "Some of these results are doubtful; see the notes after them.", "values": {"log_moment_slope_with_log_volume": null, "hydrostatic_bulk_modulus_GPa": 73.5}, "structure": {"cell": {"a": 11.828, "b": 6.179, "c": 6.183}, "sites": [["Co", "8d", 0.1155, 0, 0], ["Sn", "8e", 0.25, 0.2452, 0.25], ["Sn", "8f", 0, 0.1664, 0.6671]], "relaxed_in": "r²SCAN", "starting_structure": "a calculated one from the Open Quantum Materials Database"}, "ground_state": {"method": "r²SCAN", "program": "dft", "energy_above_hull_meV_per_atom": 70, "magnetic_order": "antiferromagnetic", "kind_of_order_is_decided_in_this_method": false}, "notes_on_the_results": {"notes": ["With 2% less and more volume (steps of 0.02 in ln V), and the shape and atoms relaxed, in the same magnetic order, the pressure changes by +1.50 and −1.44 GPa, which is a bulk modulus of 73.5 GPa. Each 1% of volume changes a by 0.29%, b by 0.34% and c by 0.37%.", "The integral of the spin density's size, which is 0.28 μB per atom, changes by −60.43% when squeezed and by +30.55% when stretched. Those make no single slope, as where the spin state changes. The squeezed side alone gives a d ln m/d ln V of 30.22 and the stretched side 15.28, and neither counts as a result.", "The remaining notes are on the crystal's structure and ground state.", "Another structure of this formula, one built by analogy with a form of IrSn₂, in space group Fm-3m, lies 13 meV per atom below the crystal.", "The magnetic order is undecided, since the lowest states are too close to rank with confidence. DFT often gives a metal weak moments that the real one lacks, so this one's may not be real."]}, "run_times": {"this_property": ["r²SCAN relaxation in a fixed cell, 10 runs (12 atoms, 448 k-points, spin-polarised): from 53 s to 1.8 min (both of those: 2 steps) on 16 vCPUs, summing to 12 min."]}}